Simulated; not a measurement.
{"formula": "BaDy2CuO5", "space_group": "Pnma", "property": "permittivity and refractive index", "units": {}, "notes": ["The starting structure is a measured one from the Crystallography Open Database, with 36 atoms in the primitive cell.", "Our PAW files hold the 4f electrons of Dy in the core, as those of a trivalent ion, so its 4f moments and levels are left out unless a method treats that shell by name.", "Each ground state has the lowest of a few collinear magnetic orders, which needn't be the real crystal's.", "A method without structure_from relaxed the crystal itself. Its time sums all of its runs on this crystal, with any search of magnetic orders. A method with structure_from starts from that ground state, whose runs its time leaves out, and so does one with relaxed_again_from, which then relaxes the crystal by its own method. Runs on elements and free atoms, which many crystals share, are mostly left out too. Machines differ, so like runs' times can differ severalfold. K-points are counted before symmetry."], "calculated": {"the local density approximation": [{"method": "LDA", "program": "dft", "structure_from": "LDA", "calculation": "the dielectric response", "magnetic_order_of_its_ground_state": "antiferromagnetic", "qualified_as": {"refractive index": "of the electrons alone, at long wavelengths", "birefringence": "of the electrons alone, at long wavelengths; in size"}, "caution": "Some of these results are doubtful; see the notes after them.", "values": {"static permittivity": 21.3, "electronic permittivity": 8.79, "refractive index": 2.97, "birefringence": 1.01}, "details": {"static permittivity": "a mean over directions, with 22.1 along a, 23.3 along b and 18.4 along c of the calculated Pnma cell", "electronic permittivity": "a mean over directions, with 10.6 along a, 10.7 along b and 5.1 along c of the calculated Pnma cell", "refractive index": "a mean over directions, with 3.25 along a, 3.27 along b and 2.26 along c of the calculated Pnma cell"}, "vCPU_hours": 356, "longest_run": "LDA DFPT Γ-point phonons, permittivity and Born charges with their ground state (72 atoms, 48 k-points, spin-polarised): 11 h on 32 vCPUs (AMD EPYC)", "notes_on_the_results": {"notes": ["The k-mesh may be coarse for the vibrations. It wasn't refined further, since a small error in their forces would change the static permittivity by under 4%.", "In LDA, whose gaps are usually too narrow, the least direct gap is only 0.61 eV, so the index and the figures that follow from it may be too large."]}}], "GGAs": [{"method": "BLYP", "program": "dft", "structure_from": "BLYP", "calculation": "the dielectric response", "magnetic_order_of_its_ground_state": "antiferromagnetic", "qualified_as": {"refractive index": "of the electrons alone, at long wavelengths", "birefringence": "of the electrons alone, at long wavelengths; in size"}, "caution": "Some of these results are doubtful; see the notes after them.", "values": {"static permittivity": 24.5, "electronic permittivity": 6.25, "refractive index": 2.5, "birefringence": 0.53}, "details": {"static permittivity": "a mean over directions, with 22.7 along a, 25.9 along b and 25 along c of the calculated Pnma cell", "electronic permittivity": "a mean over directions, with 6.79 along a, 7.26 along b and 4.69 along c of the calculated Pnma cell", "refractive index": "a mean over directions, with 2.61 along a, 2.69 along b and 2.17 along c of the calculated Pnma cell"}, "vCPU_hours": 356, "longest_run": "BLYP DFPT Γ-point phonons, permittivity and Born charges with their ground state (72 atoms, 32 k-points, 144-point k-mesh for the field's response in a reduced basis, spin-polarised): 11 h on 32 vCPUs (AMD EPYC)", "notes_on_the_results": {"notes": ["In BLYP, whose gaps are usually too narrow, the least direct gap is only 0.84 eV, so the index and the figures that follow from it may be too large."]}}, {"method": "PBE", "program": "The DFT code and perhaps", "structure_from": "PBE", "calculation": "the dielectric response", "magnetic_order_of_its_ground_state": "antiferromagnetic", "qualified_as": {"refractive index": "of the electrons alone, at long wavelengths", "birefringence": "of the electrons alone, at long wavelengths; in size"}, "caution": "Some of these results are doubtful; see the notes after them.", "values": {"electronic permittivity": 6.46, "refractive index": 2.54, "birefringence": 0.519}, "details": {"electronic permittivity": "a mean over directions, with 7.11 along a, 7.41 along b and 4.86 along c of the calculated Pnma cell", "refractive index": "a mean over directions, with 2.67 along a, 2.72 along b and 2.2 along c of the calculated Pnma cell"}, "vCPU_hours": 496, "longest_run": "PBE DFPT Γ-point phonons, permittivity and Born charges with their ground state, unfinished (72 atoms, 32 k-points, spin-polarised): 15 h on 32 vCPUs (Intel Xeon)", "notes_on_the_results": {"notes": ["In PBE, whose gaps are usually too narrow, the least direct gap is only 0.86 eV, so the index and the figures that follow from it may be too large."]}}, {"method": "PBEsol", "program": "dft", "structure_from": "PBEsol", "calculation": "the dielectric response", "magnetic_order_of_its_ground_state": "antiferromagnetic", "qualified_as": {"refractive index": "of the electrons alone, at long wavelengths", "birefringence": "of the electrons alone, at long wavelengths; in size"}, "caution": "Some of these results are doubtful; see the notes after them.", "values": {"static permittivity": 21.1, "electronic permittivity": 7.18, "refractive index": 2.68, "birefringence": 0.653}, "details": {"static permittivity": "a mean over directions, with 20.9 along a, 22.5 along b and 19.9 along c of the calculated Pnma cell", "electronic permittivity": "a mean over directions, with 8.17 along a, 8.36 along b and 5.01 along c of the calculated Pnma cell", "refractive index": "a mean over directions, with 2.86 along a, 2.89 along b and 2.24 along c of the calculated Pnma cell"}, "vCPU_hours": 543, "longest_run": "PBEsol DFPT Γ-point phonons, permittivity and Born charges with their ground state (72 atoms, 48 k-points, 144-point k-mesh for the field's response in a reduced basis, spin-polarised): 17 h on 32 vCPUs (AMD EPYC)", "notes_on_the_results": {"notes": ["In PBEsol, whose gaps are usually too narrow, the least direct gap is only 0.77 eV, so the index and the figures that follow from it may be too large."]}}, {"method": "revPBE", "program": "dft", "structure_from": "revPBE", "calculation": "the dielectric response", "magnetic_order_of_its_ground_state": "antiferromagnetic", "qualified_as": {"refractive index": "of the electrons alone, at long wavelengths", "birefringence": "of the electrons alone, at long wavelengths; in size"}, "caution": "Some of these results are doubtful; see the notes after them.", "values": {"static permittivity": 24.5, "electronic permittivity": 6.26, "refractive index": 2.5, "birefringence": 0.487}, "details": {"static permittivity": "a mean over directions, with 22.8 along a, 25.8 along b and 24.9 along c of the calculated Pnma cell", "electronic permittivity": "a mean over directions, with 6.8 along a, 7.18 along b and 4.81 along c of the calculated Pnma cell", "refractive index": "a mean over directions, with 2.61 along a, 2.68 along b and 2.19 along c of the calculated Pnma cell"}, "vCPU_hours": 379, "longest_run": "revPBE DFPT Γ-point phonons, permittivity and Born charges with their ground state (72 atoms, 32 k-points, 144-point k-mesh for the field's response in a reduced basis, spin-polarised): 12 h on 32 vCPUs (AMD EPYC)", "notes_on_the_results": {"notes": ["In revPBE, whose gaps are usually too narrow, the least direct gap is only 0.88 eV, so the index and the figures that follow from it may be too large."]}}, {"method": "RPBE", "program": "dft", "structure_from": "RPBE", "calculation": "the dielectric response", "magnetic_order_of_its_ground_state": "antiferromagnetic", "qualified_as": {"refractive index": "of the electrons alone, at long wavelengths", "birefringence": "of the electrons alone, at long wavelengths; in size"}, "caution": "Some of these results are doubtful; see the notes after them.", "values": {"static permittivity": 25.3, "electronic permittivity": 6.19, "refractive index": 2.49, "birefringence": 0.476}, "details": {"static permittivity": "a mean over directions, with 23.3 along a, 26.8 along b and 25.7 along c of the calculated Pnma cell", "electronic permittivity": "a mean over directions, with 6.68 along a, 7.09 along b and 4.78 along c of the calculated Pnma cell", "refractive index": "a mean over directions, with 2.59 along a, 2.66 along b and 2.19 along c of the calculated Pnma cell"}, "vCPU_hours": 346, "longest_run": "RPBE DFPT Γ-point phonons, permittivity and Born charges with their ground state (72 atoms, 32 k-points, 144-point k-mesh for the field's response in a reduced basis, spin-polarised): 11 h on 32 vCPUs (AMD EPYC)", "notes_on_the_results": {"notes": ["In RPBE, whose gaps are usually too narrow, the least direct gap is only 0.89 eV, so the index and the figures that follow from it may be too large."]}}], "GGAs with dispersion forces": [{"method": "PBE+D3", "program": "dft", "structure_from": "PBE+D3", "calculation": "the dielectric response", "magnetic_order_of_its_ground_state": "antiferromagnetic", "qualified_as": {"refractive index": "of the electrons alone, at long wavelengths", "birefringence": "of the electrons alone, at long wavelengths; in size"}, "caution": "Some of these results are doubtful; see the notes after them.", "values": {"static permittivity": 20.8, "electronic permittivity": 6.55, "refractive index": 2.56, "birefringence": 0.525}, "details": {"static permittivity": "a mean over directions, with 20.3 along a, 21.9 along b and 20.1 along c of the calculated Pnma cell", "electronic permittivity": "a mean over directions, with 7.29 along a, 7.48 along b and 4.88 along c of the calculated Pnma cell", "refractive index": "a mean over directions, with 2.7 along a, 2.73 along b and 2.21 along c of the calculated Pnma cell"}, "vCPU_hours": 315, "longest_run": "PBE+D3 DFPT Γ-point phonons, permittivity and Born charges with their ground state (72 atoms, 32 k-points, 144-point k-mesh for the field's response in a reduced basis, spin-polarised): 9.9 h on 32 vCPUs (AMD EPYC)", "notes_on_the_results": {"notes": ["In PBE+D3, whose gaps are usually too narrow, the least direct gap is only 0.86 eV, so the index and the figures that follow from it may be too large."]}}, {"method": "revPBE+D3", "program": "dft", "structure_from": "revPBE+D3", "calculation": "the dielectric response", "magnetic_order_of_its_ground_state": "antiferromagnetic", "qualified_as": {"refractive index": "of the electrons alone, at long wavelengths", "birefringence": "of the electrons alone, at long wavelengths; in size"}, "caution": "Some of these results are doubtful; see the notes after them.", "values": {"static permittivity": 20.6, "electronic permittivity": 6.41, "refractive index": 2.53, "birefringence": 0.496}, "details": {"static permittivity": "a mean over directions, with 20 along a, 21.7 along b and 19.9 along c of the calculated Pnma cell", "electronic permittivity": "a mean over directions, with 7.11 along a, 7.28 along b and 4.85 along c of the calculated Pnma cell", "refractive index": "a mean over directions, with 2.67 along a, 2.7 along b and 2.2 along c of the calculated Pnma cell"}, "vCPU_hours": 349, "longest_run": "revPBE+D3 DFPT Γ-point phonons, permittivity and Born charges with their ground state (72 atoms, 32 k-points, 144-point k-mesh for the field's response in a reduced basis, spin-polarised): 11 h on 32 vCPUs (AMD EPYC)", "notes_on_the_results": {"notes": ["In revPBE+D3, whose gaps are usually too narrow, the least direct gap is only 0.89 eV, so the index and the figures that follow from it may be too large."]}}], "meta-GGAs": [{"method": "r²SCAN+D3, with PBEsol+U's ε∞", "program": "The DFT code and perhaps", "structure_from": "r²SCAN+D3", "calculation": "the dielectric response", "magnetic_order_of_its_ground_state": "antiferromagnetic", "values": {"static permittivity": 17.7}, "details": {"static permittivity": "a mean over directions, with 16.9 along a, 17.9 along b and 18.1 along c of the calculated Pnma cell"}, "vCPU_hours": 873, "longest_run": "PBEsol+U DFPT Γ-point phonons, permittivity and Born charges with their ground state, unfinished (72 atoms, 16 k-points, spin-polarised): 8.3 h on 32 vCPUs (Intel Xeon)", "time_is_shared_with": ["PBEsol+U"]}, {"method": "r²SCAN+D4, with PBEsol+U's ε∞", "program": "The DFT code and perhaps", "structure_from": "r²SCAN+D4", "calculation": "the dielectric response", "magnetic_order_of_its_ground_state": "antiferromagnetic", "values": {"static permittivity": 18.0}, "details": {"static permittivity": "a mean over directions, with 17.2 along a, 18.2 along b and 18.5 along c of the calculated Pnma cell"}, "vCPU_hours": 763, "longest_run": "r²SCAN+D4 finite-difference Γ-point phonons with their ground state (72 atoms, 16 k-points, spin-polarised): 5.2 h on 16 vCPUs (AMD EPYC)", "time_is_shared_with": ["PBEsol+U"]}], "functionals with a Hubbard U": [{"method": "PBEsol+U", "program": "The DFT code and perhaps", "structure_from": "r²SCAN+D3", "calculation": "the dielectric response", "magnetic_order_of_its_ground_state": "antiferromagnetic", "qualified_as": {"electronic permittivity": "on the structure from r²SCAN+D3", "refractive index": "on the structure from r²SCAN+D3, of the electrons alone, at long wavelengths", "birefringence": "on the structure from r²SCAN+D3, of the electrons alone, at long wavelengths; in size"}, "values": {"electronic permittivity": 5.23, "refractive index": 2.29, "birefringence": 0.168}, "details": {"electronic permittivity": "a mean over directions, with 5.48 along a, 5.48 along b and 4.72 along c of the calculated Pnma cell", "refractive index": "a mean over directions, with 2.34 along a, 2.34 along b and 2.17 along c of the calculated Pnma cell"}, "vCPU_hours": 873, "longest_run": "PBEsol+U DFPT Γ-point phonons, permittivity and Born charges with their ground state, unfinished (72 atoms, 16 k-points, spin-polarised): 8.3 h on 32 vCPUs (Intel Xeon)", "time_is_shared_with": ["r²SCAN+D3, with PBEsol+U's ε∞"]}, {"method": "PBEsol+U", "program": "The DFT code and perhaps", "structure_from": "r²SCAN+D4", "calculation": "the dielectric response", "magnetic_order_of_its_ground_state": "antiferromagnetic", "qualified_as": {"electronic permittivity": "on the structure from r²SCAN+D4", "refractive index": "on the structure from r²SCAN+D4, of the electrons alone, at long wavelengths", "birefringence": "on the structure from r²SCAN+D4, of the electrons alone, at long wavelengths; in size"}, "values": {"electronic permittivity": 5.22, "refractive index": 2.29, "birefringence": 0.168}, "details": {"electronic permittivity": "a mean over directions, with 5.47 along a, 5.48 along b and 4.72 along c of the calculated Pnma cell", "refractive index": "a mean over directions, with 2.34 along a, 2.34 along b and 2.17 along c of the calculated Pnma cell"}, "vCPU_hours": 763, "longest_run": "r²SCAN+D4 finite-difference Γ-point phonons with their ground state (72 atoms, 16 k-points, spin-polarised): 5.2 h on 16 vCPUs (AMD EPYC)", "time_is_shared_with": ["r²SCAN+D4, with PBEsol+U's ε∞"]}], "hybrid functionals": [{"method": "HSE06", "program": "The DFT code and perhaps", "structure_from": "HSE06", "calculation": "the dielectric response", "magnetic_order_of_its_ground_state": "antiferromagnetic", "qualified_as": {"refractive index": "of the electrons alone, at long wavelengths", "birefringence": "of the electrons alone, at long wavelengths; in size"}, "values": {"electronic permittivity": 4.21, "refractive index": 2.05, "birefringence": 0.057}, "details": {"electronic permittivity": "a mean over directions, with 4.3 along a, 4.25 along b and 4.07 along c of the calculated Pnma cell", "refractive index": "a mean over directions, with 2.07 along a, 2.06 along b and 2.02 along c of the calculated Pnma cell"}, "vCPU_hours": 641, "longest_run": "HSE06 DFPT Γ-point phonons with their ground state, unfinished (72 atoms, 4 k-points, spin-polarised): 10 h on 32 vCPUs (AMD EPYC)"}, {"method": "HSEsol", "program": "The DFT code and perhaps", "structure_from": "HSEsol", "calculation": "the dielectric response", "magnetic_order_of_its_ground_state": "antiferromagnetic", "qualified_as": {"refractive index": "of the electrons alone, at long wavelengths", "birefringence": "of the electrons alone, at long wavelengths; in size"}, "values": {"electronic permittivity": 4.29, "refractive index": 2.07, "birefringence": 0.0605}, "details": {"electronic permittivity": "a mean over directions, with 4.39 along a, 4.33 along b and 4.14 along c of the calculated Pnma cell", "refractive index": "a mean over directions, with 2.1 along a, 2.08 along b and 2.03 along c of the calculated Pnma cell"}, "vCPU_hours": 662, "longest_run": "HSEsol DFPT Γ-point phonons with their ground state, unfinished (72 atoms, 4 k-points, spin-polarised): 10 h on 32 vCPUs (AMD EPYC)"}]}, "without_a_value": [{"methods": ["the dielectric response, on r²SCAN", "the dielectric response, on r²SCANh", "the dielectric response, on r²SCAN0", "the dielectric response, on r²SCAN+rVV10", "the dielectric response, on r²SCAN+U"], "why": "It gave no result. It was stopped before it finished."}, {"methods": ["the dielectric response, on HSE06+D3"], "why": "It gave no result. It was stopped before it finished. "}, {"methods": ["the dielectric response, on PBE0"], "why": "It gave no result. It was stopped before it finished. "}, {"methods": ["the dielectric response, on B3LYP"], "why": "It gave no result. It was stopped before it finished. "}]}